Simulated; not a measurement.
{"formula": "Sr2CaPt4Ge3", "space_group": "P-4m2", "property": "plasma frequency and Fermi velocity", "method": {"name": "r²SCAN", "program": "The DFT code and BoltzTraP2 26.3.1", "known_error": "In our tests on 28 metals, its plasma frequencies missed the measured ones by 13% in the median and were mostly too high, most of all in the magnets Fe and FeSn, at 1.7 and 2.6 times the measured."}, "notes": ["BoltzTraP2 interpolated the bands from 252 irreducible k-points. The sums over the Fermi surface are at 300 K, without spin–orbit coupling. The plasma frequency is Drude's, unscreened. All electrons are taken to have one mean free path λ, which isn't calculated. Correlations that make electrons heavier are left out."], "structure": {"cell": {"a": 4.389, "c": 10.869}, "sites": [["Sr", "2g", 0, 0.5, 0.2648], ["Ca", "1a", 0, 0, 0], ["Pt", "1c", 0.5, 0.5, 0.5], ["Pt", "1d", 0, 0, 0.5], ["Pt", "2g", 0, 0.5, 0.844], ["Ge", "1b", 0.5, 0.5, 0], ["Ge", "2g", 0, 0.5, 0.6181]], "relaxed_in": "r²SCAN", "starting_structure": "a calculated one from the Alexandria database"}, "values": {"plasma_frequency_eV": 3.69, "rms_fermi_velocity_1e5_m_per_s": 4.38, "resistivity_times_mean_free_path_1e-16_ohm_m2": 17.8, "lowest_plasma_frequency_eV": 3.11, "highest_plasma_frequency_eV": 3.96, "resistivity_times_mean_free_path_along_best_axis_1e-16_ohm_m2": 15.4, "resistivity_times_mean_free_path_along_worst_axis_1e-16_ohm_m2": 26.0}, "ground_state": {"method": "r²SCAN", "program": "dft", "energy_above_hull_meV_per_atom": 102, "magnetic_order": "none"}, "notes_on_the_results": {"notes": ["The plasma frequency is 3.96 eV in the ab plane and 3.11 along c, with a root mean square of 3.69. On their own k-mesh, these sums have 0.57 states per eV and atom at the Fermi level.", "The resistivity times λ is 15.4 × 10⁻¹⁶ Ω m² in the ab plane and 26.0 along c, with a harmonic mean of 17.8."]}, "run_times": {"this_property": ["r²SCAN single point with band energies (10 atoms, 256 k-points, bands at 50 k-points): 28 s on 4 vCPUs (AMD EPYC).", "r²SCAN single point with band energies, 4 runs (10 atoms, 256 k-points): from 13 s (bands at 105 k-points) to 39 s (bands at 320 k-points) on 16 vCPUs (AMD EPYC), summing to 1.7 min.", "BoltzTraP2, band interpolation and Boltzmann transport, 3 runs (10 atoms, 7 bands): from 4 s (50 irreducible k-points) to 6 s (105 irreducible k-points) on 4 vCPUs (AMD EPYC), summing to 15 s.", "Together these used 30 vCPU-minutes."]}}